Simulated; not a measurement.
{"formula": "Ta5NbMo6", "space_group": "Immm", "property": "orbital make-up of the electronic states", "method": {"name": "r²SCAN, with Löwdin's projections of the states", "program": "our DFT code", "known_error": "In our tests on 61 crystals, our DFT code and VASP agreed within 0.05 eV on a centre and 1 point on a share nine times in ten, but another choice of orbitals often changes a share by 10 to 60% of itself, and typically moves a centre by 0.1 eV, or by 0.3 for an early metal's d and 0.7 for a metal's p."}, "notes": ["Our DFT code projects the states on free atoms' orbitals, made orthogonal by Löwdin's method, and our own script averages over energy, so counts and shares are approximate.", "A shell's centre is the mean energy of the middle 80% of its filled states, over all its element's atoms, and its marks are the means around their 10% and 90% points. Its count includes its share of the bonds, so a formally empty shell has one too.", "Energies are from the Fermi level, and states are counted down to −17 eV. A shell may have gaps between its marks, so its centre is a mean and needn't be a level. Weight in a distant band can pull a mark far out, and the centre too.", "Densities of states are of both spins, and are converged to about 5%, except beside narrow peaks and in dips. Those at the Fermi level are averaged over about 0.1 eV, so beside a steep edge they take in its tail.", "The rest of the states lies in shells that aren't named, such as most elements' outer s, or in no orbital, as between the atoms. Most metals' empty p shells aren't projected on, so their neighbours' counts and shares take in part of that weight.", "These states are calculated without spin–orbit coupling, which would split Ta 5d."], "values": {"filled_shells": {"Ta 5d": {"electrons_per_atom": 3.9, "centre_eV": -2.06, "lower_mark_eV": -3.9, "upper_mark_eV": -0.5}, "Nb 4d": {"electrons_per_atom": 4.2, "centre_eV": -2.06, "lower_mark_eV": -3.9, "upper_mark_eV": -0.6}, "Mo 4d": {"electrons_per_atom": 5.3, "centre_eV": -1.98, "lower_mark_eV": -3.9, "upper_mark_eV": -0.5}}, "states_at_the_fermi_level_per_eV_per_atom": 0.58, "mean_states_per_eV_per_atom_in_ranges_from_the_fermi_level": {"−1.5 to 0 eV": 1.29, "−0.3 to 0 eV": 0.85, "0 to 0.3 eV": 0.5, "0 to 1.5 eV": 0.41}, "shares_at_the_fermi_level_percent": {"Mo 4d": 49, "Ta 5d": 26, "Nb 4d": 5, "the rest": 20}, "states_at_the_fermi_level_per_eV_per_atom_of_its_element": {"Ta 5d": 0.36, "Nb 4d": 0.36, "Mo 4d": 0.57}}, "structure": {"cell": {"a": 4.548, "b": 6.432, "c": 13.644}, "sites": [["Ta", "2a", 0, 0, 0], ["Ta", "4i", 0, 0, 0.3325], ["Ta", "4j", 0.5, 0, 0.1665], ["Nb", "2d", 0.5, 0, 0.5], ["Mo", "4h", 0, 0.2496, 0.5], ["Mo", "8l", 0, 0.2502, 0.1665]], "relaxed_in": "r²SCAN", "starting_structure": "a calculated one from the Alexandria database"}, "ground_state": {"method": "r²SCAN", "program": "our DFT code", "energy_above_hull_meV_per_atom": 0, "magnetic_order": "none"}, "notes_on_the_results": {"notes": ["Within 1.5 eV of the Fermi level the density of states, per eV and atom and averaged over about 0.1 eV, is highest (1.82) at −0.70 eV. It stays above half of that from −2.33 to −0.18 eV, which reaches beyond those 1.5 eV. Within 1.5 eV of the Fermi level it is lowest (0.24) at +1.30 eV."]}, "run_times": {"this_property": ["Our DFT code, r²SCAN single point with density of states (12 atoms, 8×8×8 k-mesh, 15×15×15 k-mesh for the density of states): 66 s on 16 vCPUs (AMD EPYC)."]}}